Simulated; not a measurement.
{"formula": "CaBiO3", "space_group": "C2/m", "property": "relaxed structure and formation energy", "method": {"name": "r²SCAN", "program": "dft", "known_error": "On oxides and halides in our tests, it missed measured formation enthalpies by 0.07 eV per atom and volumes by 1% on average. Its competing phases and elements may have used any of our builds. Put on one zero, their energies agreed within 0.13 meV per atom in nine of ten, but about one magnetic run in fifty ended in another state."}, "notes": ["A learned potential took the relaxation's first steps, and DFT finished it. No distortion of lower symmetry was looked for, except any that an order of spins or orbitals brings, so the crystal may be unstable against one.", "The values with spin–orbit coupling rest on a further run, with no atom moved. All the others leave it out. In our tests on four compounds of Pb, formation energies lay 0.12 eV per atom below measured enthalpies on average without the coupling, and 0.03 below with it.", "The hull is built from a list of measured and predicted phases of these elements, in the same method. Most of those were relaxed by a learned potential and then loosely by DFT, which in a few left the potential's cell as it was.", "Without spin–orbit coupling, which lowers free atoms of Tl, Pb, Bi and Po, the cohesive energy is too high.", "A label such as Bi1 counts that element's sites, in the structure's order.", "The formation energy is relative to fcc Ca, rhombohedral Bi and O₂ molecules."], "values": {"formation_energy_eV_per_atom": -1.955, "energy_above_hull_meV_per_atom": 61, "cohesive_energy_eV_per_atom": 4.53, "band_gap_eV": 0.82, "gap_is_direct": false, "least_direct_gap_eV": 1.44, "density_g_per_cm3": 6.69, "volume_Å3_per_atom": 14.75, "magnetic_order": "none", "formation_energy_with_spin_orbit_eV_per_atom": -1.857, "band_gap_with_spin_orbit_eV": 0.76, "least_direct_gap_with_spin_orbit_eV": 1.39, "dimensions_of_bonding": 3, "is_polar": false, "nearest_neighbours_Å": {"Bi–O": 2.11, "Ca–O": 2.32}, "neighbours": {"Ca": "5 O (1 at 2.32, 2 at 2.40 and 2 at 2.42 Å) [distorted CaO₅ square pyramid; 2 more O at 3.18 Å]", "Bi1": "6 O (4 at 2.30 and 2 at 2.39 Å) [BiO₆ octahedron, angles 84 to 96°]", "Bi2": "6 O (4 at 2.11 and 2 at 2.14 Å) [BiO₆ octahedron]", "O1": "2 Bi at 2.14 and 2.39 Å and 1 Ca at 2.32 Å", "O2": "2 Bi at 2.11 and 2.30 Å and 2 Ca at 2.40 and 2.42 Å"}, "shortest_distances_of_other_pairs_Å": {"Ca–Bi": 3.4, "Ca–Ca": 3.89}, "lowest_mixture_of_other_formulas": [{"formula": "Ca4Bi2O9", "space_group": "P2_1/c", "share_of_atoms": 0.643, "formation_energy_eV_per_atom": -2.258, "structure_is_by_analogy": true}, {"formula": "CaBi2O4", "space_group": "C2/c", "share_of_atoms": 0.2, "formation_energy_eV_per_atom": -1.875, "structure_is_from": "the Materials Project"}, {"formula": "Bi4O7", "space_group": "P-1", "share_of_atoms": 0.157, "formation_energy_eV_per_atom": -1.197, "structure_is_from": "the Materials Project"}], "energy_above_that_mixture_meV_per_atom": 60}, "structure": {"cell": {"a": 10.155, "b": 5.992, "c": 5.847, "beta": 123.99}, "sites": [["Ca", "4i", 0.2483, 0, 0.7111], ["Bi", "2a", 0, 0, 0], ["Bi", "2d", 0, 0.5, 0.5], ["O", "4i", 0.2677, 0, 0.1259], ["O", "8j", 0.0807, 0.2572, 0.3452]], "relaxed_in": "r²SCAN", "before_relaxation": {"source": "a calculated one from the Alexandria database", "space_group": "C2/m", "cell": {"a": 10.296, "b": 6.081, "c": 5.901, "beta": 124.11}, "sites": [["Ca", "4i", 0.249, 0, 0.7102], ["Bi", "2a", 0, 0, 0], ["Bi", "2d", 0, 0.5, 0.5], ["O", "4i", 0.2651, 0, 0.1207], ["O", "8j", 0.0821, 0.2561, 0.3443]]}}, "notes_on_the_results": {"notes": ["Through its 5 O, Ca shares edges with 2 Ca and 2 Bi, and corners with 6 Bi. Through its 6 O, each Bi shares edges with 2 Ca, and corners with 6 Ca and 6 Bi (Bi–O–Bi 137 to 144°).", "The crystal lies 61 meV per atom above another structure of this formula, one from OQMD in space group R3. That structure has a formation energy of −2.016 eV per atom and 14.8 Å³ per atom, and is listed with 10 atoms in its primitive cell. On its own mesh of k-points, that structure's gap is 2.3 eV in r²SCAN.", "The relaxed crystal is itself among the listed phases, one built by analogy with a form of BaBiO₃.", "No moments survive from a start with parallel spins.", "The band gap is indirect, from a point near k = (0.01, 0.46, −0.49) to the zone-boundary point k = (0, 0, 0.5). The least direct gap lies at the zone-boundary point k = (0, 0, 0.5). Here k is in the reciprocal axes of the conventional cell.", "At its size, the gap in r²SCAN is typically 20 to 40% too narrow, by our tests, and can be under half the real one."]}, "run_times": {"relaxation_and_ground_state": ["The learned potential PET-MAD, first guess at the structure, which DFT may not use (10 atoms): 11 s on 4 vCPUs (AMD EPYC).", "r²SCAN single point, 3 runs (10 atoms): from 8 s (72 k-points) to 22 s (294 k-points) on 4 vCPUs (AMD EPYC), summing to 43 s.", "r²SCAN relaxation (10 atoms, 5×5×5 k-mesh, 7 steps): 10 s on 16 vCPUs (AMD EPYC).", "r²SCAN single point with band energies (10 atoms, 144 k-points, bands at 240 k-points): 13 s on 16 vCPUs (AMD EPYC).", "r²SCAN single point with band energies, 2 runs (10 atoms, 144 k-points): 11 s (bands at 26 k-points) and 17 s (bands at 46 k-points) on 4 vCPUs (AMD EPYC).", "r²SCAN+SOC single point with band energies (10 atoms, 72 k-points, bands at 12 k-points): 7 s on 16 vCPUs (AMD EPYC).", "Together these used 13 vCPU-minutes."]}}